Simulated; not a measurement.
{"formula": "LaCu2ScO2Se2", "space_group": "P4mm", "property": "infrared spectrum", "method": {"name": "r²SCAN, from the harmonic vibrations at Γ and the Born charges", "program": "dft", "known_error": "In our tests of r²SCAN on 200 measured infrared and Raman lines of 41 crystals, half of the frequencies were within 1.6% and nine in ten within 7%, soft ones worst, but no intensity was compared with a measurement."}, "notes": ["By symmetry, the optical modes are 2B1, seen in Raman spectra alone; and 5A1 + 7E, seen in both Raman and infrared spectra.", "Only a few kinds of bond are examined in naming a mode's motion, so it may also stretch others.", "The lines are at their harmonic, transverse frequencies. Stability away from Γ wasn't calculated. Intensities are areas, averaged over directions and for a mole of the formula as it's written. A relative one has the largest as 100, and is null where symmetry forbids the line. Brackets give the direction of the field that is absorbed. Only the main shares of the kinetic energy are given.", "The remaining notes are on the crystal's structure and ground state.", "r²SCAN binds monovalent Cu in oxides too weakly against divalent Cu and the metal, by about 0.1 eV for each Cu atom in our test against measurement. So it makes Cu₂O unstable against CuO and Cu, though the real one is stable.", "r²SCAN puts Cu's and Ag's filled d levels too high, so such a compound's gap is typically 0.6 to 1.1 eV too narrow, and can close."], "caution": "Some of these results are doubtful; see the notes after them.", "values": {"infrared_active_lines": 12, "strongest_line_cm-1": 302, "its_intensity_km_per_mol": 3418, "total_intensity_km_per_mol": 6554, "highest_polar_longitudinal_frequency_cm-1": 566, "lines": [{"frequency_cm-1": 39, "symmetry": "E (⊥ c)", "relative_intensity": 5, "raman_active": true, "kinetic_energy": "Cu 28%, Se 27%, La 20%"}, {"frequency_cm-1": 71, "symmetry": "E (⊥ c)", "relative_intensity": 0, "raman_active": true, "kinetic_energy": "Cu 73%, Se 22%"}, {"frequency_cm-1": 96, "symmetry": "B1", "relative_intensity": null, "raman_active": true, "kinetic_energy": "Cu 100%"}, {"frequency_cm-1": 99, "symmetry": "A1 (∥ c)", "relative_intensity": 2, "raman_active": true, "kinetic_energy": "La 37%, Cu 33%"}, {"frequency_cm-1": 112, "symmetry": "E (⊥ c)", "relative_intensity": 19, "raman_active": true, "kinetic_energy": "Se 48%, Cu 30%, Sc 20%"}, {"frequency_cm-1": 153, "symmetry": "E (⊥ c)", "relative_intensity": 0, "raman_active": true, "kinetic_energy": "Sc 40%, La 39%"}, {"frequency_cm-1": 157, "symmetry": "A1 (∥ c)", "relative_intensity": 8, "raman_active": true, "kinetic_energy": "Se 59%, Cu 36%"}, {"frequency_cm-1": 162, "symmetry": "E (⊥ c)", "relative_intensity": 0, "raman_active": true, "kinetic_energy": "Se 58%, Cu 36%"}, {"frequency_cm-1": 184, "symmetry": "A1 (∥ c)", "relative_intensity": 0, "raman_active": true, "kinetic_energy": "Se 92%"}, {"frequency_cm-1": 259, "symmetry": "A1 (∥ c)", "relative_intensity": 0, "raman_active": true, "kinetic_energy": "Sc 63%, La 30%"}, {"frequency_cm-1": 302, "symmetry": "E (⊥ c)", "relative_intensity": 100, "raman_active": true, "kinetic_energy": "O 86%", "motion": "stretches Sc–O"}, {"frequency_cm-1": 324, "symmetry": "B1", "relative_intensity": null, "raman_active": true, "kinetic_energy": "O 100%"}, {"frequency_cm-1": 462, "symmetry": "A1 (∥ c)", "relative_intensity": 56, "raman_active": true, "kinetic_energy": "O 84%"}, {"frequency_cm-1": 484, "symmetry": "E (⊥ c)", "relative_intensity": 0, "raman_active": true, "kinetic_energy": "O 100%"}]}, "structure": {"cell": {"a": 3.876, "c": 8.786}, "sites": [["La", "1a", 0, 0, 0], ["Cu", "2c", 0.5, 0, 0.3699], ["Sc", "1b", 0.5, 0.5, 0.7463], ["O", "2c", 0.5, 0, 0.8433], ["Se", "1a", 0, 0, 0.5428], ["Se", "1b", 0.5, 0.5, 0.1851]], "relaxed_in": "r²SCAN", "starting_structure": "a calculated one from the Open Quantum Materials Database"}, "ground_state": {"method": "r²SCAN", "program": "dft", "energy_above_hull_meV_per_atom": 101, "magnetic_order": "none"}, "notes_on_the_results": {"notes": ["The Born charges, as means over directions and each element's atoms, are 4.60 for La, 0.85 for Cu, 4.94 for Sc, −3.31 for O and −2.30 for Se. A line's dipole needn't follow from the mean Born charges, since their principal values run from −2.57 to −1.62 for Se.", "In this method a strain lowers the structure's energy, so it is mechanically unstable, and these values are for it undistorted."]}, "run_times": {"this_property": ["r²SCAN DFPT Γ-point phonons, permittivity and Born charges with their ground state (8 atoms, 192 k-points, further k-points of its own for the field's response): 74 s on 16 vCPUs (Intel Xeon).", "r²SCAN DFPT Γ-point phonons with their ground state (8 atoms, 648 k-points): 54 s on 16 vCPUs (AMD EPYC).", "Together these used 34 vCPU-minutes."]}}